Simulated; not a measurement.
{"formula": "K4P2S6·4H2O", "space_group": "P2_1/c", "property": "elastic stiffness", "method": {"name": "r²SCAN, from the stresses under strains of about 1% with the atoms relaxed, at 0 K", "program": "dft", "known_error": "In our tests of r²SCAN on semiconductors and insulators without moments, the bulk modulus was typically 6% from the measured one (167 crystals), and the shear modulus 4%, mostly too high (57)."}, "notes": ["The constants are the independent ones, in Voigt's notation, with x along a and y in the plane of a and b.", "The first three moduli are a polycrystal's, as Hill's means of Reuss's and Voigt's bounds, and they give the sound speeds and the Debye temperature. The hydrostatic bulk modulus is a single crystal's, in the limit of zero pressure. The minimum conductivity is Cahill's estimate of what vibrations alone would carry in the same solid fully disordered, at high temperature, and isn't the crystal's.", "An elastically stable crystal can still have unstable vibrations.", "The remaining notes are on the crystal's structure and ground state.", "The gap in r²SCAN is typically 20 to 30% too narrow, by our tests."], "values": {"bulk_modulus_GPa": 20.6, "shear_modulus_GPa": 8.9, "young_modulus_GPa": 23.3, "poisson_ratio": 0.31, "elastically_stable": true, "elastic_constants_GPa": {"C11": 31.4, "C12": 13.4, "C13": 19.2, "C22": 33.8, "C23": 12.8, "C33": 30.1, "C44": 11.1, "C55": 11.8, "C66": 9.5, "C15": -2.0, "C25": 4.1, "C35": -0.4, "C46": 4.9}, "density_g_per_cm3": 1.98, "hydrostatic_bulk_modulus_GPa": 20.6, "bulk_modulus_bounds_GPa": [20.6, 20.6], "shear_modulus_bounds_GPa": [8.0, 9.8], "universal_anisotropy_index": 1.1, "bulk_over_shear_modulus": 2.32, "young_moduli_along_x_y_z_GPa": [17.6, 25.0, 17.6], "linear_compressibilities_along_x_y_z_per_TPa": [13.6, 18.3, 16.7], "longitudinal_sound_speed_km_per_s": 4.05, "transverse_sound_speed_km_per_s": 2.12, "mean_sound_speed_km_per_s": 2.37, "debye_temperature_K": 275, "minimum_lattice_thermal_conductivity_W_per_m_K": 0.7}, "structure": {"cell": {"a": 7.919, "b": 11.332, "c": 11.64, "beta": 129.11}, "sites": [["K", "4e", -0.0002, 0.2255, 0.4003], ["K", "4e", 0.4806, 0.6514, 0.5303], ["H", "4e", 0.087, 0.004, 0.9153], ["H", "4e", 0.1351, 0.0128, 0.71], ["H", "4e", 0.2312, 0.0536, 0.0765], ["H", "4e", 0.3289, 0.5132, 0.2129], ["P", "4e", 0.3583, 0.5348, 0.8865], ["O", "4e", 0.2165, 0.0517, 0.9865], ["O", "4e", 0.2669, 0.5359, 0.26], ["S", "4e", 0.1603, 0.6236, 0.9109], ["S", "4e", 0.2108, 0.1105, 0.2563], ["S", "4e", 0.4869, 0.6445, 0.8225]], "relaxed_in": "r²SCAN", "starting_structure": "a calculated one from the Materials Project"}, "ground_state": {"method": "r²SCAN", "program": "dft", "energy_above_hull_meV_per_atom": 7, "magnetic_order": "none"}, "run_times": {"this_property": ["r²SCAN relaxation in a fixed cell for the elastic constants, 9 runs (48 atoms, 24 k-points): from 28 s (6 steps) to 55 s (7 steps) on 16 vCPUs (AMD EPYC), summing to 6.1 min."]}}